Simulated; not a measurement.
{"series": "On LaCl₃(10-10), one La atom takes one NH₂ after another", "what_changes": "their number", "about": "These values are gathered from the members' own records, and the series may have further members that aren't given here. A pair of members is compared in the methods that have both. The methods disagree on it if two put it in opposite orders, each by more than any stated margin, and it's otherwise too close to tell if one is within that margin. Signs are counted likewise. A percentage is null where the mean size is within the margin. Agreement between methods doesn't show that they're right.", "quantities": [{"quantity": "the energy to take up the last ligand from its acid, in eV", "methods_and_checks": ["A model of a step in thermal atomic layer etching. Materials and reagents are varied systematically, so this pair needn't be a known or workable etch. Each value is the energy of its equation's right side less the left, so a large positive one is a very unfavourable step. What isn't in square brackets is a gas. Each gas is the one written molecule, though some would condense or form dimers, as those of Al and Ga do strongly. Plane-wave PAW DFT, with no zero-point terms. Learned potentials proposed the structures, r²SCAN+rVV10 converged them, and any other method is a single point on those. RPBE has no dispersion term, so can put a state that dispersion binds, as it does a large adsorbed molecule, far too high. This sort missed our check against the temperatures at which chlorosilanes and TiCl₄ begin to etch fluoride powders, which tests only an order. Over 17 cases, the energy of an atom's whole removal from one flat face in r²SCAN+rVV10 put 28 of 38 like pairs (74%) in the measured order, where the mark was 75% and chance gives 50%. Those cases rest on seven slabs, and no other ligand or sort of surface was tested. With two or more ligands on the atom, one search alone can miss a far lower form. "], "members": [{"member": "1", "note": "[surface] + NH₃ → [La with 1 NH₂] + HCl.", "r²SCAN+rVV10": 1.25, "HSE06-D3(BJ)": 1.27, "rev-vdW-DF2": 1.19, "RPBE": 1.17, "ωB97M-V": 1.24}, {"member": "2", "note": "[La with 1 NH₂] + NH₃ → [La with 2 NH₂] + HCl.", "r²SCAN+rVV10": 1.33, "HSE06-D3(BJ)": 1.36, "rev-vdW-DF2": 1.27, "RPBE": 1.25, "ωB97M-V": 1.33}, {"member": "3", "note": "[La with 2 NH₂] + NH₃ → [La with 3 NH₂] + HCl.", "r²SCAN+rVV10": 1.79, "HSE06-D3(BJ)": 1.82, "rev-vdW-DF2": 1.71, "RPBE": 1.59, "ωB97M-V": 1.82}], "agreement": {"margin": 0.03, "all methods but RPBE": {"on_each_member's_sign": {"agree": 3, "disagree": 0}, "on_each_pair's_order": {"agree": 3, "disagree": 0}}, "all methods": {"on_each_member's_sign": {"agree": 3, "disagree": 0}, "on_each_pair's_order": {"agree": 3, "disagree": 0}}, "HSE06-D3(BJ) against r²SCAN+rVV10": {"on_each_member's_sign": {"agree": 3, "disagree": 0}, "on_each_pair's_order": {"agree": 3, "disagree": 0}, "mean_difference": 0.0267, "mean_absolute_difference_as_percent_of_the_mean_size": 1.8, "mean_absolute_difference_in_changes_between_members_as_percent_of_their_mean_size": 1.9}, "rev-vdW-DF2 against r²SCAN+rVV10": {"on_each_member's_sign": {"agree": 3, "disagree": 0}, "on_each_pair's_order": {"agree": 3, "disagree": 0}, "mean_difference": -0.0667, "mean_absolute_difference_as_percent_of_the_mean_size": 4.6, "mean_absolute_difference_in_changes_between_members_as_percent_of_their_mean_size": 3.7}, "ωB97M-V against r²SCAN+rVV10": {"on_each_member's_sign": {"agree": 3, "disagree": 0}, "on_each_pair's_order": {"agree": 3, "disagree": 0}, "mean_difference": 0.00667, "mean_absolute_difference_as_percent_of_the_mean_size": 0.9, "mean_absolute_difference_in_changes_between_members_as_percent_of_their_mean_size": 7.4}, "RPBE against r²SCAN+rVV10": {"on_each_member's_sign": {"agree": 3, "disagree": 0}, "on_each_pair's_order": {"agree": 3, "disagree": 0}, "mean_difference": -0.12, "mean_absolute_difference_as_percent_of_the_mean_size": 8.2, "mean_absolute_difference_in_changes_between_members_as_percent_of_their_mean_size": 22.2}}}, {"quantity": "the energy for the atom to leave with its ligands, in eV", "methods_and_checks": ["A model of a step in thermal atomic layer etching. Materials and reagents are varied systematically, so this pair needn't be a known or workable etch. Each value is the energy of its equation's right side less the left, so a large positive one is a very unfavourable step. What isn't in square brackets is a gas. Each gas is the one written molecule, though some would condense or form dimers, as those of Al and Ga do strongly. Plane-wave PAW DFT, with no zero-point terms. Learned potentials proposed the structures, r²SCAN+rVV10 converged them, and any other method is a single point on those. RPBE has no dispersion term, so can put a state that dispersion binds, as it does a large adsorbed molecule, far too high. This sort missed our check against the temperatures at which chlorosilanes and TiCl₄ begin to etch fluoride powders, which tests only an order. Over 17 cases, the energy of an atom's whole removal from one flat face in r²SCAN+rVV10 put 28 of 38 like pairs (74%) in the measured order, where the mark was 75% and chance gives 50%. Those cases rest on seven slabs, and no other ligand or sort of surface was tested. With two or more ligands on the atom, one search alone can miss a far lower form. "], "members": [{"member": "1", "note": "[La with 1 NH₂] → [vacancy] + LaCl₂(NH₂).", "r²SCAN+rVV10": 5.07, "HSE06-D3(BJ)": 5.19, "rev-vdW-DF2": 4.62, "RPBE": 2.35, "ωB97M-V": 5.53}, {"member": "2", "note": "[La with 2 NH₂] → [vacancy] + LaCl(NH₂)₂.", "r²SCAN+rVV10": 5.28, "HSE06-D3(BJ)": 5.36, "rev-vdW-DF2": 4.8, "RPBE": 2.56, "ωB97M-V": 5.72}, {"member": "3", "note": "[La with 3 NH₂] → [vacancy] + La(NH₂)₃.", "r²SCAN+rVV10": 5.19, "HSE06-D3(BJ)": 5.22, "rev-vdW-DF2": 4.67, "RPBE": 2.58, "ωB97M-V": 5.56}], "agreement": {"margin": 0.03, "all methods but RPBE": {"on_each_member's_sign": {"agree": 3, "disagree": 0}, "on_each_pair's_order": {"agree": 2, "disagree": 0, "too_close_to_tell": 1}}, "all methods": {"on_each_member's_sign": {"agree": 3, "disagree": 0}, "on_each_pair's_order": {"agree": 1, "disagree": 0, "too_close_to_tell": 2}}, "HSE06-D3(BJ) against r²SCAN+rVV10": {"on_each_member's_sign": {"agree": 3, "disagree": 0}, "on_each_pair's_order": {"agree": 2, "disagree": 0, "too_close_to_tell": 1}, "mean_difference": 0.0767, "mean_absolute_difference_as_percent_of_the_mean_size": 1.5, "mean_absolute_difference_in_changes_between_members_as_percent_of_their_mean_size": 42.9}, "rev-vdW-DF2 against r²SCAN+rVV10": {"on_each_member's_sign": {"agree": 3, "disagree": 0}, "on_each_pair's_order": {"agree": 3, "disagree": 0}, "mean_difference": -0.483, "mean_absolute_difference_as_percent_of_the_mean_size": 9.3, "mean_absolute_difference_in_changes_between_members_as_percent_of_their_mean_size": 33.3}, "ωB97M-V against r²SCAN+rVV10": {"on_each_member's_sign": {"agree": 3, "disagree": 0}, "on_each_pair's_order": {"agree": 2, "disagree": 0, "too_close_to_tell": 1}, "mean_difference": 0.423, "mean_absolute_difference_as_percent_of_the_mean_size": 8.2, "mean_absolute_difference_in_changes_between_members_as_percent_of_their_mean_size": 42.9}, "RPBE against r²SCAN+rVV10": {"on_each_member's_sign": {"agree": 3, "disagree": 0}, "on_each_pair's_order": {"agree": 2, "disagree": 0, "too_close_to_tell": 1}, "mean_difference": -2.68, "mean_absolute_difference_as_percent_of_the_mean_size": 51.8, "mean_absolute_difference_in_changes_between_members_as_percent_of_their_mean_size": 52.4}}}, {"quantity": "the energy of the whole removal from this site, in eV", "methods_and_checks": ["A model of a step in thermal atomic layer etching. Materials and reagents are varied systematically, so this pair needn't be a known or workable etch. Each value is the energy of its equation's right side less the left, so a large positive one is a very unfavourable step. What isn't in square brackets is a gas. Each gas is the one written molecule, though some would condense or form dimers, as those of Al and Ga do strongly. Plane-wave PAW DFT, with no zero-point terms. Learned potentials proposed the structures, r²SCAN+rVV10 converged them, and any other method is a single point on those. RPBE has no dispersion term, so can put a state that dispersion binds, as it does a large adsorbed molecule, far too high. This sort missed our check against the temperatures at which chlorosilanes and TiCl₄ begin to etch fluoride powders, which tests only an order. Over 17 cases, the energy of an atom's whole removal from one flat face in r²SCAN+rVV10 put 28 of 38 like pairs (74%) in the measured order, where the mark was 75% and chance gives 50%. Those cases rest on seven slabs, and no other ligand or sort of surface was tested. With two or more ligands on the atom, one search alone can miss a far lower form. "], "members": [{"member": "1", "note": "[surface] + NH₃ → [vacancy] + LaCl₂(NH₂) + HCl.", "r²SCAN+rVV10": 6.31, "HSE06-D3(BJ)": 6.46, "rev-vdW-DF2": 5.8, "RPBE": 3.52, "ωB97M-V": 6.77}, {"member": "2", "note": "[surface] + 2 NH₃ → [vacancy] + LaCl(NH₂)₂ + 2 HCl.", "r²SCAN+rVV10": 7.86, "HSE06-D3(BJ)": 7.99, "rev-vdW-DF2": 7.25, "RPBE": 4.98, "ωB97M-V": 8.29}, {"member": "3", "note": "[surface] + 3 NH₃ → [vacancy] + La(NH₂)₃ + 3 HCl.", "r²SCAN+rVV10": 9.56, "HSE06-D3(BJ)": 9.67, "rev-vdW-DF2": 8.84, "RPBE": 6.58, "ωB97M-V": 9.95}], "agreement": {"margin": 0.03, "all methods but RPBE": {"on_each_member's_sign": {"agree": 3, "disagree": 0}, "on_each_pair's_order": {"agree": 3, "disagree": 0}}, "all methods": {"on_each_member's_sign": {"agree": 3, "disagree": 0}, "on_each_pair's_order": {"agree": 3, "disagree": 0}}, "HSE06-D3(BJ) against r²SCAN+rVV10": {"on_each_member's_sign": {"agree": 3, "disagree": 0}, "on_each_pair's_order": {"agree": 3, "disagree": 0}, "mean_difference": 0.13, "mean_absolute_difference_as_percent_of_the_mean_size": 1.6, "mean_absolute_difference_in_changes_between_members_as_percent_of_their_mean_size": 1.2}, "rev-vdW-DF2 against r²SCAN+rVV10": {"on_each_member's_sign": {"agree": 3, "disagree": 0}, "on_each_pair's_order": {"agree": 3, "disagree": 0}, "mean_difference": -0.613, "mean_absolute_difference_as_percent_of_the_mean_size": 7.8, "mean_absolute_difference_in_changes_between_members_as_percent_of_their_mean_size": 6.5}, "ωB97M-V against r²SCAN+rVV10": {"on_each_member's_sign": {"agree": 3, "disagree": 0}, "on_each_pair's_order": {"agree": 3, "disagree": 0}, "mean_difference": 0.427, "mean_absolute_difference_as_percent_of_the_mean_size": 5.4, "mean_absolute_difference_in_changes_between_members_as_percent_of_their_mean_size": 2.2}, "RPBE against r²SCAN+rVV10": {"on_each_member's_sign": {"agree": 3, "disagree": 0}, "on_each_pair's_order": {"agree": 3, "disagree": 0}, "mean_difference": -2.88, "mean_absolute_difference_as_percent_of_the_mean_size": 36.5, "mean_absolute_difference_in_changes_between_members_as_percent_of_their_mean_size": 5.8}}}, {"quantity": "the energy of the whole removal from the bulk crystal, in eV", "methods_and_checks": ["A model of a step in thermal atomic layer etching. Materials and reagents are varied systematically, so this pair needn't be a known or workable etch. Each value is the energy of its equation's right side less the left, so a large positive one is a very unfavourable step. What isn't in square brackets is a gas. Each gas is the one written molecule, though some would condense or form dimers, as those of Al and Ga do strongly. Plane-wave PAW DFT, with no zero-point terms. Learned potentials proposed the structures, r²SCAN+rVV10 converged them, and any other method is a single point on those. RPBE has no dispersion term, so can put a state that dispersion binds, as it does a large adsorbed molecule, far too high. This sort missed our check against the temperatures at which chlorosilanes and TiCl₄ begin to etch fluoride powders, which tests only an order. Over 17 cases, the energy of an atom's whole removal from one flat face in r²SCAN+rVV10 put 28 of 38 like pairs (74%) in the measured order, where the mark was 75% and chance gives 50%. Those cases rest on seven slabs, and no other ligand or sort of surface was tested. With two or more ligands on the atom, one search alone can miss a far lower form. "], "members": [{"member": "1", "note": "[La's share of the crystal] + NH₃ → LaCl₂(NH₂) + HCl.", "r²SCAN+rVV10": 4.88, "HSE06-D3(BJ)": 5.01, "rev-vdW-DF2": 4.48, "RPBE": 2.8, "ωB97M-V": 5.13}, {"member": "2", "note": "[La's share of the crystal] + 2 NH₃ → LaCl(NH₂)₂ + 2 HCl.", "r²SCAN+rVV10": 6.42, "HSE06-D3(BJ)": 6.54, "rev-vdW-DF2": 5.93, "RPBE": 4.27, "ωB97M-V": 6.64}, {"member": "3", "note": "[La's share of the crystal] + 3 NH₃ → La(NH₂)₃ + 3 HCl.", "r²SCAN+rVV10": 8.12, "HSE06-D3(BJ)": 8.22, "rev-vdW-DF2": 7.52, "RPBE": 5.87, "ωB97M-V": 8.31}], "agreement": {"margin": 0.03, "all methods but RPBE": {"on_each_member's_sign": {"agree": 3, "disagree": 0}, "on_each_pair's_order": {"agree": 3, "disagree": 0}}, "all methods": {"on_each_member's_sign": {"agree": 3, "disagree": 0}, "on_each_pair's_order": {"agree": 3, "disagree": 0}}, "HSE06-D3(BJ) against r²SCAN+rVV10": {"on_each_member's_sign": {"agree": 3, "disagree": 0}, "on_each_pair's_order": {"agree": 3, "disagree": 0}, "mean_difference": 0.117, "mean_absolute_difference_as_percent_of_the_mean_size": 1.8, "mean_absolute_difference_in_changes_between_members_as_percent_of_their_mean_size": 0.9}, "rev-vdW-DF2 against r²SCAN+rVV10": {"on_each_member's_sign": {"agree": 3, "disagree": 0}, "on_each_pair's_order": {"agree": 3, "disagree": 0}, "mean_difference": -0.497, "mean_absolute_difference_as_percent_of_the_mean_size": 7.7, "mean_absolute_difference_in_changes_between_members_as_percent_of_their_mean_size": 6.2}, "ωB97M-V against r²SCAN+rVV10": {"on_each_member's_sign": {"agree": 3, "disagree": 0}, "on_each_pair's_order": {"agree": 3, "disagree": 0}, "mean_difference": 0.22, "mean_absolute_difference_as_percent_of_the_mean_size": 3.4, "mean_absolute_difference_in_changes_between_members_as_percent_of_their_mean_size": 1.9}, "RPBE against r²SCAN+rVV10": {"on_each_member's_sign": {"agree": 3, "disagree": 0}, "on_each_pair's_order": {"agree": 3, "disagree": 0}, "mean_difference": -2.16, "mean_absolute_difference_as_percent_of_the_mean_size": 33.4, "mean_absolute_difference_in_changes_between_members_as_percent_of_their_mean_size": 5.2}}}]}